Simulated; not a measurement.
{"formula": "La2GaAlO6", "space_group": "C2/m", "property": "orbital make-up of the electronic states", "method": {"name": "r²SCAN, with Löwdin's projections of the states", "program": "our DFT code", "known_error": "In our tests on 61 crystals, our DFT code and VASP agreed within 0.05 eV on a centre and 1 point on a share nine times in ten, but another choice of orbitals often changes a share by 10 to 60% of itself, and typically moves a centre by 0.1 eV, or by 0.3 for an early metal's d and 0.7 for a metal's p."}, "notes": ["Our DFT code projects the states on free atoms' orbitals, made orthogonal by Löwdin's method, and our own script averages over energy, so counts and shares are approximate.", "A shell's centre is the mean energy of the middle 80% of its filled states, over all its element's atoms, and its marks are the means around their 10% and 90% points. Its count includes its share of the bonds, so a formally empty shell has one too.", "What a shell has below the lowest energy that is counted, as in the 2s bands of N, O and F, is left out, so its count can be short.", "Energies are from the valence-band top, and states are counted down to −12 eV, or −17 for Ga 4s. A shell may have gaps between its marks, so its centre is a mean and needn't be a level. Weight in a distant band can pull a mark far out, and the centre too.", "The shares of the highest filled and the lowest empty state are means over any states that are degenerate with them. Those within 0.3 eV can differ, since a flatter band nearby can outweigh that state.", "The rest of the states lies in shells that aren't named, such as most elements' outer s, or in no orbital, as between the atoms. Most metals' empty p shells aren't projected on, so their neighbours' counts and shares take in part of that weight.", "The d shell of La is wide enough to take in part of the neighbours' states, so its weight in the filled states can be too high.", "The f shell of La is empty in the free atom, so its count is mixed in from other states, and its weight in the filled states depends much on the projection.", "r²SCAN puts the empty f levels of La too low, so their share of the lowest empty states can be too high.", "The remaining notes are on the crystal's structure and ground state.", "The gap in r²SCAN is typically 20 to 30% too narrow, by our tests."], "values": {"filled_shells": {"La 5d": {"electrons_per_atom": 1.1, "centre_eV": -2.39, "lower_mark_eV": -4.5, "upper_mark_eV": -0.8}, "La 4f": {"electrons_per_atom": 0.2, "centre_eV": -1.54, "lower_mark_eV": -3.9, "upper_mark_eV": -0.5}, "Ga 4s": {"electrons_per_atom": 0.5, "centre_eV": -6.14, "lower_mark_eV": -7.2, "upper_mark_eV": -3.4}, "Ga 4p": {"electrons_per_atom": 0.7, "centre_eV": -3.79, "lower_mark_eV": -5.2, "upper_mark_eV": -1.7}, "Al 3p": {"electrons_per_atom": 0.6, "centre_eV": -3.57, "lower_mark_eV": -5.5, "upper_mark_eV": -1.7}, "O 2p": {"electrons_per_atom": 4.9, "centre_eV": -1.96, "lower_mark_eV": -4.6, "upper_mark_eV": -0.4}}, "shares_within_0.3_eV_of_the_valence_band_top_percent": {"O 2p": 94, "La 5d": 2, "La 4f": 1, "the rest": 3}, "shares_within_0.3_eV_of_the_conduction_band_bottom_percent": {"La 5d": 75, "La 4f": 15, "O 2p": 3, "the rest": 6}, "shares_of_the_highest_filled_state_percent": {"O 2p": 93, "La 5d": 4, "La 4f": 1, "the rest": 2}, "shares_of_the_lowest_empty_state_percent": {"La 5d": 84, "La 4f": 5, "O 2p": 3, "Ga 4s": 1, "the rest": 7}}, "structure": {"cell": {"a": 9.402, "b": 5.424, "c": 5.46, "beta": 125.44}, "sites": [["La", "4i", 0.2499, 0, 0.747], ["Ga", "2a", 0, 0, 0], ["Al", "2d", 0, 0.5, 0.5], ["O", "4i", 0.2546, 0, 0.1967], ["O", "8j", 0.0304, 0.2542, 0.2853]], "relaxed_in": "r²SCAN", "starting_structure": "a calculated one from the Alexandria database"}, "ground_state": {"method": "r²SCAN", "program": "our DFT code", "energy_above_hull_meV_per_atom": 4, "magnetic_order": "none"}, "notes_on_the_results": {"notes": ["The remaining notes are on the crystal's structure and ground state.", "The crystal's relaxation began in space group P2_1/c with 20 atoms in the primitive cell, and ended within 0.03 Å of the higher symmetry of space group C2/m."]}, "run_times": {"this_property": ["Our DFT code, r²SCAN single point with density of states (10 atoms, 6×6×6 k-mesh, 13×13×13 k-mesh for the density of states): 23 s on 16 vCPUs (AMD EPYC)."]}}